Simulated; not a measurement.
{"title": "Diffusion of N through Ti₅Si₃, as an interstitial", "series": ["Light impurities in Ti₅Si₃, between the sites", "N in silicides, between the sites"], "method": "Plane-wave PAW DFT in VASP 6.6.1, in a neutral periodic cell of the ideal crystal, of fixed size, with no spin–orbit coupling. The supercells have no spin, though PBEsol tested the guest's main structures for a moment. The learned potentials PET-OMat-S 1.0 and PET-MAD-S 1.6 proposed structures and shaped the optimiser's steps, and give none of the values. r²SCAN relaxed them with quicker settings: a coarse 2×2×2 k-mesh, a smearing of 0.2 eV, a cutoff of 400 eV, and softer PAW datasets, some with fewer semicore shells. Those also gave the guest's force constants, by central differences with the host held still. Its final energies are single points at 500 eV, with the recommended or harder datasets, on a 5×5×4 mesh in the coarse mesh's density (Harris's energy), extrapolated from a smearing of 0.1 eV to none. For those each structure was given any symmetry that it had within 0.1 Å, and stretched to those datasets' lattice, which was relaxed at 800 eV. r²SCAN+rVV10, PBEsol and RPBE gave single points at those structures on the coarse mesh, stretched to each one's own lattice (for r²SCAN+rVV10 only to first order, by the pressure), and take r²SCAN's correction for the mesh and its force constants. Each relaxed its own gases and elements.", "search": "Between them the potentials found 18 forms and tried 74 paths. r²SCAN's runs on those that could matter numbered 20 for single points, 1 for relaxations and 2 for searches for saddles. Each new saddle that converged was followed down to its ends. Twenty random cases were searched again, harder and from another seed but with the same potentials. They gave no path that was over 0.02 eV (1%) lower. The guest may push out a host atom that stays near, but the crystal has no other defect. In a real film, grain boundaries are often much faster than the lattice.", "definitions": "A migration barrier is the highest saddle of the lowest path found on which the guest can travel without end in those directions, over its lowest form. Directions are on the conventional cell's three axes. The diffusivity is a lone interstitial's, from harmonic transition-state theory for each hop found, summed over the crystal's network of them. It counts only the guest's own vibrations, and leaves out the host's, tunnelling, recrossing, expansion, melting and changes of phase. The theory fails where a barrier is under a few kT, and an error of 0.1 eV is 0.75 decades at 400 °C. The activation energy and D₀ are those of the tangent to ln D against 1/kT. The permeability is the interstitials' steady flux times a film's thickness, with 1 bar of each named gas on one side and no guest on the other. It assumes a dilute solution, surfaces in equilibrium with the gases, and that no compound of the guest forms, so under a reactive gas it's only a coefficient, to be scaled down to the guest's real activity. A relaxation volume is the defect's swelling of the crystal at a fixed shape: the rise in the cell's pressure times its volume, over the bulk modulus for an even scaling of the perfect crystal. A free crystal's can differ much where the crystal is anisotropic or its atoms shift under pressure, and a small one even in sign. The strain energy is roughly what the even swelling would release, and hasn't been taken off.", "known_errors": "The main method was set against measurements of B, C, N or O in compounds: 1 of its activation energies was off by 8% (0.17 eV too high). That had too few cases for a verdict. Any other quantity here is unchecked. In tests, a still finer mesh moved barriers by up to 0.04 eV (3%) in eight cases, harder datasets at 600 eV by up to 0.01 eV (1%) in six, and a self-consistent density by as much in five. The fine mesh's own correction can be 0.2 eV (about 10%), so the path that the coarse one chose may not be quite the lowest. The cell's size wasn't tested. Relaxation volumes come from the coarse mesh, and were up to 12% off for five interstitials, and probably about 20% for copper's vacancy, though one doubtful test gave 50%. A hop that seemed to lie well under the highest had only one single point, which can miss its top.", "host": {"name": "Ti₅Si₃", "structure": "Mn₅Si₃ type", "space_group": "P6_3/mcm (193)", "r²SCAN lattice constants, Å": [7.452, 7.452, 5.116], "r²SCAN bulk modulus, under a uniform stretch with no relaxation, GPa": 154, "supercell": "144 sites, about 13 Å or more from their images", "formation energy, eV per atom": {"r²SCAN": -0.81, "r²SCAN+rVV10": -0.82, "PBEsol": -0.83, "RPBE": -0.75}, "r²SCAN mean Bader charges, e": {"Ti": 1.12, "Si": -1.87}}, "values": {"migration barrier along [0 0 1], eV": {"static": {"r²SCAN": 3.15, "r²SCAN+rVV10": 3.23, "PBEsol": 3.25, "RPBE": 2.83}, "with zero-point energies": {"r²SCAN": 3.14, "r²SCAN+rVV10": 3.22, "PBEsol": 3.24, "RPBE": 2.82}}, "migration barrier in all three dimensions, eV": {"static": {"r²SCAN": 4.48, "r²SCAN+rVV10": 4.54, "PBEsol": 4.42, "RPBE": 4.1}, "with zero-point energies": {"r²SCAN": 4.47, "r²SCAN+rVV10": 4.53, "PBEsol": 4.4, "RPBE": 4.09}}, "agreement": "r²SCAN, r²SCAN+rVV10, PBEsol and RPBE put the lowest static barrier from 2.83 to 3.25 eV, a spread of 13% of r²SCAN's value.", "diffusivity in the fastest direction": {"direction, in r²SCAN at 400 °C": "along [0 0 1]", "log₁₀ D, with D in m²/s": {"100 °C": {"r²SCAN": -48.8, "r²SCAN+rVV10": -49.9, "PBEsol": -50.2, "RPBE": -44.5}, "400 °C": {"r²SCAN": -29.9, "r²SCAN+rVV10": -30.5, "PBEsol": -30.6, "RPBE": -27.5}, "800 °C": {"r²SCAN": -21.1, "r²SCAN+rVV10": -21.4, "PBEsol": -21.5, "RPBE": -19.6}}, "activation energy at 400 °C, eV": {"r²SCAN": 3.15, "r²SCAN+rVV10": 3.23, "PBEsol": 3.25, "RPBE": 2.83}, "log₁₀ D₀ at 400 °C, with D₀ in m²/s": {"r²SCAN": -6.3, "r²SCAN+rVV10": -6.3, "PBEsol": -6.3, "RPBE": -6.3}}, "diffusivity in the slowest direction": {"direction, in r²SCAN at 400 °C": "within the (0 0 1) plane", "log₁₀ D, with D in m²/s": {"100 °C": {"r²SCAN": -65.9, "r²SCAN+rVV10": -66.8, "PBEsol": -65.1, "RPBE": -60.8}, "400 °C": {"r²SCAN": -38.9, "r²SCAN+rVV10": -39.4, "PBEsol": -38.5, "RPBE": -36.1}, "800 °C": {"r²SCAN": -26.4, "r²SCAN+rVV10": -26.7, "PBEsol": -26.1, "RPBE": -24.7}}, "activation energy at 400 °C, eV": {"r²SCAN": 4.48, "r²SCAN+rVV10": 4.54, "PBEsol": 4.42, "RPBE": 4.1}, "log₁₀ D₀ at 400 °C, with D₀ in m²/s": {"r²SCAN": -5.4, "r²SCAN+rVV10": -5.4, "PBEsol": -5.4, "RPBE": -5.4}}, "log₁₀ of the permeability in the fastest direction, in atoms m⁻¹ s⁻¹": {"under N₂": {"100 °C": {"r²SCAN": 27.2, "r²SCAN+rVV10": 28.7, "PBEsol": 28.3, "RPBE": 21.3}, "400 °C": {"r²SCAN": 22.8, "r²SCAN+rVV10": 23.6, "PBEsol": 23.4, "RPBE": 19.5}, "800 °C": {"r²SCAN": 20.8, "r²SCAN+rVV10": 21.4, "PBEsol": 21.2, "RPBE": 18.8}}, "under NH₃ and H₂": {"100 °C": {"r²SCAN": 24.0, "r²SCAN+rVV10": 25.4, "PBEsol": 21.8, "RPBE": 20.2}, "400 °C": {"r²SCAN": 23.6, "r²SCAN+rVV10": 24.3, "PBEsol": 22.3, "RPBE": 21.5}, "800 °C": {"r²SCAN": 23.6, "r²SCAN+rVV10": 24.1, "PBEsol": 22.8, "RPBE": 22.3}}}}, "the lowest form, in r²SCAN": {"form": "The guest lies 2.26 Å from the nearest site, which is one of Ti.", "guest's nearest atoms' distances, Å": {"Ti": [2.16, 2.16, 2.16, 2.16, 2.16, 2.16]}, "guest's Bader charge, e": -1.78, "guest's Bader volume, Å³": 11.8, "quanta of the guest's vibrations, meV": [55, 57, 57], "relaxation volume, Å³": -1.8, "strain energy of the fixed cell, eV": 0.0, "atoms around the guest (x y z from it, Å)": "Ti 0.89 1.54 -1.23; Ti -1.78 0.00 -1.23; Ti 0.89 -1.54 -1.23; Ti -0.89 1.54 1.23; Ti 1.78 0.00 1.23; Ti -0.89 -1.54 1.23; Si -1.48 2.57 -1.32; Si 2.97 0.00 -1.32; Si -1.48 -2.57 -1.32; Si 1.48 2.57 1.32; Si -2.97 0.00 1.32; Si 1.48 -2.57 1.32"}, "the highest saddle for travel along [0 0 1], in r²SCAN": {"on a hop in which": "the guest moves 2.56 Å", "form": "The guest lies 1.86 Å from the nearest site, which is one of Ti.", "guest's nearest atoms' distances, Å": {"Ti": [1.91, 1.91, 1.91]}, "guest's Bader charge, e": -1.56, "guest's Bader volume, Å³": 13.6, "quanta of the guest's vibrations across the path, meV": [72, 72], "relaxation volume, Å³": 6.8, "strain energy of the fixed cell, eV": 0.01, "atoms around the guest (x y z from it, Å)": "Ti 0.95 1.65 0.00; Ti -1.91 0.00 0.00; Ti 0.95 -1.65 0.00; Si -1.51 2.62 0.00; Si 3.02 0.00 0.00; Si -1.51 -2.62 0.00; Ti -0.95 1.65 2.60; Ti 1.91 0.00 2.60; Ti -0.95 -1.65 2.60; Ti -0.95 1.65 -2.60; Ti 1.91 0.00 -2.60; Ti -0.95 -1.65 -2.60"}, "the highest saddle for travel in all three dimensions, in r²SCAN": {"on a hop in which": "the guest moves 1.67 Å", "form": "The guest lies 1.28 Å from the nearest site, which is one of Si.", "guest's nearest atoms' distances, Å": {"Si": [1.77, 2.09], "Ti": [1.93, 2.11, 2.11]}, "guest's Bader charge, e": -1.98, "guest's Bader volume, Å³": 11.4, "quanta of the guest's vibrations across the path, meV": [49, 86], "relaxation volume, Å³": 5.4, "strain energy of the fixed cell, eV": 0.01, "atoms around the guest (x y z from it, Å)": "Si 0.00 0.00 -1.77; Ti -0.61 -1.06 1.50; Si 0.77 1.33 1.42; Ti -1.43 1.54 -0.01; Ti 2.05 -0.47 -0.01; Ti 1.29 2.24 -1.28; Ti 0.32 -2.63 -1.29; Ti -2.43 -1.04 -1.29; Si 1.40 -2.66 1.31; Si -3.00 -0.12 1.31; Ti -1.54 1.65 2.59; Ti 2.20 -0.51 2.59"}, "path": {"about": "These hops can be repeated without end, with any steps between forms that differ by under 0.35 Å, which are taken to have no barrier and aren't listed. Energies here are r²SCAN's with the quicker settings, which can be 0.1 eV or more off, over form A, which is the lowest. A form with no energy wasn't fully relaxed in DFT, and its shape may be a learned potential's.", "forms": {"A": {"energy, eV": 0.0, "form": "The guest lies 2.26 Å from the nearest site, which is one of Ti.", "guest's nearest atoms' distances, Å": {"Ti": [2.16, 2.16, 2.16, 2.16, 2.16, 2.16]}}}, "hops": [{"from": "A", "to": "A", "in which": "the guest moves 2.56 Å", "top, eV": 3.14}]}, "run_times": ["a perfect crystal, relaxed in r²SCAN in VASP, 4 runs (2 to 16 atoms): 74 to 978 s each on 32 vCPUs (AMD EPYC, Intel Xeon).", "a perfect crystal, relaxed in PBEsol in VASP, 3 runs (2 to 16 atoms): 35 to 605 s each on 32 vCPUs (AMD EPYC).", "a perfect crystal, relaxed in RPBE in VASP, 3 runs (2 to 16 atoms): 33 to 702 s each on 32 vCPUs (AMD EPYC, Intel Xeon).", "a perfect crystal, relaxed in r²SCAN+rVV10 in VASP, 3 runs (2 to 16 atoms): 77 to 1,237 s each on 32 vCPUs (AMD EPYC).", "a reference gas, relaxed in r²SCAN in VASP, with its vibrations, 3 runs (2 to 4 atoms): 197 to 542 s each on 16 vCPUs (AMD EPYC).", "a reference gas, relaxed in PBEsol in VASP, with its vibrations, 3 runs (2 to 4 atoms): 131 to 211 s each on 16 vCPUs (AMD EPYC).", "a reference gas, relaxed in RPBE in VASP, with its vibrations, 3 runs (2 to 4 atoms): 90 to 210 s each on 16 vCPUs (AMD EPYC).", "a reference gas, relaxed in r²SCAN+rVV10 in VASP, with its vibrations, 3 runs (2 to 4 atoms): 550 to 1,448 s each on 16 vCPUs (AMD EPYC).", "single points in r²SCAN and r²SCAN+rVV10 in VASP, with Bader charges by critic2, and r²SCAN's levels on the fine mesh, 4 runs (144 to 145 atoms): 5,941 to 13,963 s each on 32 vCPUs (AMD EPYC, Intel Xeon).", "a PBEsol single point in VASP, on the coarse mesh, 4 runs (144 to 145 atoms): 1,100 to 2,192 s each on 16 vCPUs (AMD EPYC, Intel Xeon).", "a RPBE single point in VASP, on the coarse mesh, 4 runs (144 to 145 atoms): 1,624 to 2,544 s each on 16 vCPUs (AMD EPYC, Intel Xeon).", "a search for forms and paths with the learned potential PET-OMat-S 1.0, which only proposes structures (145 atoms): 747 s on 8 vCPUs (Intel Xeon).", "a search for forms and paths with the learned potential PET-MAD-S 1.6, which only proposes structures (145 atoms): 1,159 s on 8 vCPUs (Intel Xeon).", "the choice of the next runs, with any further paths from the learned potential PET-OMat-S 1.0, 4 runs: 2 to 3 s each on 4 vCPUs (AMD EPYC, Intel Xeon).", "a r²SCAN single point in VASP, to screen a proposed structure, 20 runs (145 atoms): 1,223 to 2,641 s each on 16 vCPUs (AMD EPYC, Intel Xeon).", "a r²SCAN relaxation in VASP, with the guest's force constants (145 atoms): 3,210 s on 32 vCPUs (AMD EPYC).", "a r²SCAN search for a saddle in VASP, with the guest's force constants and a descent to its ends, 2 runs (145 atoms): 5,190 to 9,508 s each on 32 vCPUs (AMD EPYC).", "PBEsol single points in VASP, with and without spin, 2 runs (145 atoms): 3,440 to 3,735 s each on 16 vCPUs (AMD EPYC)."]}